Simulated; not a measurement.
{"material": "amorphous B₀.₉Y₀.₁O₀.₉₁N₀.₃₉ on GaN", "family": "amorphous insulators on GaN and silicon carbide", "design": {"channel": "GaN", "host": "B", "guest": "Y", "share": 0.1, "nitrogen": 0.3}, "what": "one periodic stack of amorphous B₀.₉Y₀.₁O₀.₉₁N₀.₃₉ and GaN(0001), with two interfaces", "formula": "Ga120Y6B54H18N146O60", "method": "Quenched from the melt with the learned potential PET-MAD, and partly relaxed in r²SCAN with the channel's inner planes held. The barriers use this stack's line-up, HSE06 edges for the channel, and dielectric-dependent PBE0 edges for the vibrating glass. The channel is two mirrored halves, whose backs are capped with hydrogen and face each other across a gap.", "check_against_measurements": {"summary": "Barriers for holes were compared with 18 photoemission values from three groups, mostly of simple oxides on GaN. A change of insulator within one group's values was 0.63 eV off, against 1.03 eV for predicting no change, but among the metal oxides alone it was hardly better than predicting no change. Barriers for electrons failed the same check (1.6 eV off, no better than no change), and oxynitrides, the interface's own dipole and the other properties are unchecked.", "properties": {"barrier for holes": {"bar": "missed, with an error in a change of 0.63 eV, where 0.5 was allowed and predicting no change gives 1.03", "least_change_taken_as_resolved": "0.65 eV"}}, "failed": {"barrier for electrons": "an error in a change of 1.63 eV, against a bar of 0.50 and 1.60 for predicting no change"}}, "known_limit": "Against 12 measured cases on GaN and SiC, ten of this method's conduction edges were within about 0.8 eV, as often high as low. MgO's was about 3 eV too low, and that of an oxide of Al and Ti 1.5 eV too high. So a change in the barrier for electrons between insulators was no better than predicting none.", "caveats": ["By our own rule, a cell is partly crystallised if its cations' strongest Bragg peak is over half a perfect crystal's. Glassy ones have 0.15 to 0.4 of it, and some lie between.", "The hybrid's gaps of these glasses can miss those of real films by about 2 eV either way. Silica's is 9.9 eV against a measured 8.9 (Afanas'ev and Stesmans, 2000), and MgO's barriers on GaN are 2.3 eV for holes and 0.1 for electrons, against a measured 1.2 and 2.8 (Supardan and colleagues, 2019)."], "quench_ps": 13.8, "partly_crystallised": false, "strongest_bragg_peak_of_the_cations": 0.136, "barriers_ev": {"electrons": 2.572, "holes": 1.33}, "r2scan_gap_at_one_k_point_ev": 0.909, "largest_force_left_ev_angstrom": 0.456, "structure_from_learned_potential": {"lattice_angstrom": [[9.567, 5.524, 0.0], [-9.567, 5.524, 0.0], [0.0, 0.0, 46.719]], "sites_fractional": [["Ga", 0.9999, 0.4939, 0.6], ["Ga", 0.1594, 0.8323, 0.5998], ["Ga", 0.9962, 0.0048, 0.6014], ["Ga", 0.1655, 0.3305, 0.6009], ["Ga", 0.3343, 0.6689, 0.6043], ["Ga", 0.3299, 0.1626, 0.5992], ["Ga", 0.5036, 0.5074, 0.598], ["Ga", 0.6681, 0.8379, 0.5978], ["Ga", 0.4952, 0.0022, 0.6017], ["Ga", 0.6682, 0.3367, 0.5983], ["Ga", 0.8368, 0.6643, 0.5943], ["Ga", 0.8343, 0.1649, 0.5994], ["N", 0.1669, 0.6664, 0.589], ["N", 0.3278, 0.9949, 0.586], ["N", 0.1672, 0.1675, 0.5866], ["N", 0.3333, 0.5023, 0.5882], ["N", 0.4965, 0.8346, 0.5881], ["N", 0.4975, 0.3354, 0.5873], ["N", 0.6699, 0.6684, 0.5855], ["N", 0.8313, 0.0008, 0.5847], ["N", 0.6644, 0.1667, 0.5876], ["N", 0.837, 0.4973, 0.5843], ["N", 0.9981, 0.8379, 0.5859], ["N", 0.003, 0.3315, 0.5857], ["Ga", 0.1672, 0.6666, 0.5458], ["Ga", 0.3329, 0.9991, 0.5446], ["Ga", 0.1663, 0.1668, 0.545], ["Ga", 0.3322, 0.5003, 0.5454], ["Ga", 0.4984, 0.8335, 0.5455], ["Ga", 0.4992, 0.3332, 0.5447], ["Ga", 0.6667, 0.6671, 0.5436], ["Ga", 0.834, 0.0006, 0.5441], ["Ga", 0.6664, 0.1658, 0.5452], ["Ga", 0.8342, 0.4986, 0.5433], ["Ga", 0.0012, 0.8358, 0.5442], ["Ga", 0.0005, 0.3328, 0.5445], ["N", 0.0, 0.5, 0.5313], ["N", 0.1667, 0.8333, 0.5313], ["N", 0.0, 0.0, 0.5313], ["N", 0.1667, 0.3333, 0.5313], ["N", 0.3333, 0.6667, 0.5313], ["N", 0.3333, 0.1667, 0.5313], ["N", 0.5, 0.5, 0.5313], ["N", 0.6667, 0.8333, 0.5313], ["N", 0.5, 0.0, 0.5313], ["N", 0.6667, 0.3333, 0.5313], ["N", 0.8333, 0.6667, 0.5313], ["N", 0.8333, 0.1667, 0.5313], ["Ga", 0.0, 0.5, 0.4894], ["Ga", 0.1667, 0.8333, 0.4894], ["Ga", 0.0, 0.0, 0.4894], ["Ga", 0.1667, 0.3333, 0.4894], ["Ga", 0.3333, 0.6667, 0.4894], ["Ga", 0.3333, 0.1667, 0.4894], ["Ga", 0.5, 0.5, 0.4894], ["Ga", 0.6667, 0.8333, 0.4894], ["Ga", 0.5, 0.0, 0.4894], ["Ga", 0.6667, 0.3333, 0.4894], ["Ga", 0.8333, 0.6667, 0.4894], ["Ga", 0.8333, 0.1667, 0.4894], ["N", 0.1667, 0.6667, 0.4757], ["N", 0.3333, 1.0, 0.4757], ["N", 0.1667, 0.1667, 0.4757], ["N", 0.3333, 0.5, 0.4757], ["N", 0.5, 0.8333, 0.4757], ["N", 0.5, 0.3333, 0.4757], ["N", 0.6667, 0.6667, 0.4757], ["N", 0.8333, 1.0, 0.4757], ["N", 0.6667, 0.1667, 0.4757], ["N", 0.8333, 0.5, 0.4757], ["N", 0.0, 0.8333, 0.4757], ["N", 1.0, 0.3333, 0.4757], ["Ga", 0.1667, 0.6667, 0.4338], ["Ga", 0.3333, 1.0, 0.4338], ["Ga", 0.1667, 0.1667, 0.4338], ["Ga", 0.3333, 0.5, 0.4338], ["Ga", 0.5, 0.8333, 0.4338], ["Ga", 0.5, 0.3333, 0.4338], ["Ga", 0.6667, 0.6667, 0.4338], ["Ga", 0.8333, 1.0, 0.4338], ["Ga", 0.6667, 0.1667, 0.4338], ["Ga", 0.8333, 0.5, 0.4338], ["Ga", 0.0, 0.8333, 0.4338], ["Ga", 1.0, 0.3333, 0.4338], ["N", 0.0, 0.5, 0.4201], ["N", 0.1667, 0.8333, 0.4201], ["N", 0.0, 0.0, 0.4201], ["N", 0.1667, 0.3333, 0.4201], ["N", 0.3333, 0.6667, 0.4201], ["N", 0.3333, 0.1667, 0.4201], ["N", 0.5, 0.5, 0.4201], ["N", 0.6667, 0.8333, 0.4201], ["N", 0.5, 0.0, 0.4201], ["N", 0.6667, 0.3333, 0.4201], ["N", 0.8333, 0.6667, 0.4201], ["N", 0.8333, 0.1667, 0.4201], ["Ga", 0.0, 0.5, 0.3782], ["Ga", 0.1667, 0.8333, 0.3782], ["Ga", 0.0, 0.0, 0.3782], ["Ga", 0.1667, 0.3333, 0.3782], ["Ga", 0.3333, 0.6667, 0.3782], ["Ga", 0.3333, 0.1667, 0.3782], ["Ga", 0.5, 0.5, 0.3782], ["Ga", 0.6667, 0.8333, 0.3782], ["Ga", 0.5, 0.0, 0.3782], ["Ga", 0.6667, 0.3333, 0.3782], ["Ga", 0.8333, 0.6667, 0.3782], ["Ga", 0.8333, 0.1667, 0.3782], ["N", 0.1667, 0.6667, 0.3645], ["N", 0.3333, 1.0, 0.3645], ["N", 0.1667, 0.1667, 0.3645], ["N", 0.3333, 0.5, 0.3645], ["N", 0.5, 0.8333, 0.3645], ["N", 0.5, 0.3333, 0.3645], ["N", 0.6667, 0.6667, 0.3645], ["N", 0.8333, 1.0, 0.3645], ["N", 0.6667, 0.1667, 0.3645], ["N", 0.8333, 0.5, 0.3645], ["N", 0.0, 0.8333, 0.3645], ["N", 1.0, 0.3333, 0.3645], ["H", 0.3333, 1.0, 0.3427], ["H", 0.1667, 0.1667, 0.3427], ["H", 0.3333, 0.5, 0.3427], ["H", 0.5, 0.8333, 0.3427], ["H", 0.6667, 0.6667, 0.3427], ["H", 0.6667, 0.1667, 0.3427], ["H", 0.8333, 0.5, 0.3427], ["H", 0.0, 0.8333, 0.3427], ["H", 1.0, 0.3333, 0.3427], ["Ga", 0.9969, 0.4932, 0.0078], ["Ga", 0.168, 0.8275, 0.9993], ["Ga", 0.9877, 0.981, 0.9972], ["Ga", 0.1634, 0.3277, 0.9994], ["Ga", 0.3252, 0.652, 0.0006], ["Ga", 0.3323, 0.1684, 0.9996], ["Ga", 0.4945, 0.5017, 0.9978], ["Ga", 0.6606, 0.8286, 0.998], ["Ga", 0.4939, 0.9905, 0.0016], ["Ga", 0.661, 0.3286, 0.9985], ["Ga", 0.8274, 0.6615, 0.0028], ["Ga", 0.8357, 0.1575, 0.0019], ["N", 0.1628, 0.6602, 0.0149], ["N", 0.3315, 0.9996, 0.0131], ["N", 0.1566, 0.1544, 0.0117], ["N", 0.3273, 0.4907, 0.0151], ["N", 0.4938, 0.8264, 0.0149], ["N", 0.5006, 0.336, 0.0132], ["N", 0.6631, 0.6656, 0.0144], ["N", 0.8295, 0.9877, 0.0142], ["N", 0.6641, 0.1614, 0.0117], ["N", 0.8283, 0.4922, 0.0139], ["N", 0.0017, 0.8251, 0.0136], ["N", 0.9962, 0.3268, 0.0152], ["Ga", 0.1686, 0.6679, 0.0566], ["Ga", 0.3332, 0.0006, 0.0554], ["Ga", 0.1648, 0.1644, 0.0544], ["Ga", 0.3334, 0.4991, 0.0558], ["Ga", 0.5002, 0.8323, 0.0558], ["Ga", 0.5002, 0.335, 0.0549], ["Ga", 0.6647, 0.6669, 0.0554], ["Ga", 0.8327, 0.9963, 0.0555], ["Ga", 0.6662, 0.1663, 0.0551], ["Ga", 0.8311, 0.499, 0.0565], ["Ga", 0.001, 0.8334, 0.0554], ["Ga", 0.0004, 0.3312, 0.0569], ["N", 0.0, 0.5, 0.0693], ["N", 0.1667, 0.8333, 0.0693], ["N", 0.0, 0.0, 0.0693], ["N", 0.1667, 0.3333, 0.0693], ["N", 0.3333, 0.6667, 0.0693], ["N", 0.3333, 0.1667, 0.0693], ["N", 0.5, 0.5, 0.0693], ["N", 0.6667, 0.8333, 0.0693], ["N", 0.5, 0.0, 0.0693], ["N", 0.6667, 0.3333, 0.0693], ["N", 0.8333, 0.6667, 0.0693], ["N", 0.8333, 0.1667, 0.0693], ["Ga", 0.0, 0.5, 0.1112], ["Ga", 0.1667, 0.8333, 0.1112], ["Ga", 0.0, 0.0, 0.1112], ["Ga", 0.1667, 0.3333, 0.1112], ["Ga", 0.3333, 0.6667, 0.1112], ["Ga", 0.3333, 0.1667, 0.1112], ["Ga", 0.5, 0.5, 0.1112], ["Ga", 0.6667, 0.8333, 0.1112], ["Ga", 0.5, 0.0, 0.1112], ["Ga", 0.6667, 0.3333, 0.1112], ["Ga", 0.8333, 0.6667, 0.1112], ["Ga", 0.8333, 0.1667, 0.1112], ["N", 0.1667, 0.6667, 0.1249], ["N", 0.3333, 1.0, 0.1249], ["N", 0.1667, 0.1667, 0.1249], ["N", 0.3333, 0.5, 0.1249], ["N", 0.5, 0.8333, 0.1249], ["N", 0.5, 0.3333, 0.1249], ["N", 0.6667, 0.6667, 0.1249], ["N", 0.8333, 1.0, 0.1249], ["N", 0.6667, 0.1667, 0.1249], ["N", 0.8333, 0.5, 0.1249], ["N", 0.0, 0.8333, 0.1249], ["N", 1.0, 0.3333, 0.1249], ["Ga", 0.1667, 0.6667, 0.1668], ["Ga", 0.3333, 1.0, 0.1668], ["Ga", 0.1667, 0.1667, 0.1668], ["Ga", 0.3333, 0.5, 0.1668], ["Ga", 0.5, 0.8333, 0.1668], ["Ga", 0.5, 0.3333, 0.1668], ["Ga", 0.6667, 0.6667, 0.1668], ["Ga", 0.8333, 1.0, 0.1668], ["Ga", 0.6667, 0.1667, 0.1668], ["Ga", 0.8333, 0.5, 0.1668], ["Ga", 0.0, 0.8333, 0.1668], ["Ga", 1.0, 0.3333, 0.1668], ["N", 0.0, 0.5, 0.1805], ["N", 0.1667, 0.8333, 0.1805], ["N", 0.0, 0.0, 0.1805], ["N", 0.1667, 0.3333, 0.1805], ["N", 0.3333, 0.6667, 0.1805], ["N", 0.3333, 0.1667, 0.1805], ["N", 0.5, 0.5, 0.1805], ["N", 0.6667, 0.8333, 0.1805], ["N", 0.5, 0.0, 0.1805], ["N", 0.6667, 0.3333, 0.1805], ["N", 0.8333, 0.6667, 0.1805], ["N", 0.8333, 0.1667, 0.1805], ["Ga", 0.0, 0.5, 0.2224], ["Ga", 0.1667, 0.8333, 0.2224], ["Ga", 0.0, 0.0, 0.2224], ["Ga", 0.1667, 0.3333, 0.2224], ["Ga", 0.3333, 0.6667, 0.2224], ["Ga", 0.3333, 0.1667, 0.2224], ["Ga", 0.5, 0.5, 0.2224], ["Ga", 0.6667, 0.8333, 0.2224], ["Ga", 0.5, 0.0, 0.2224], ["Ga", 0.6667, 0.3333, 0.2224], ["Ga", 0.8333, 0.6667, 0.2224], ["Ga", 0.8333, 0.1667, 0.2224], ["N", 0.1667, 0.6667, 0.2361], ["N", 0.3333, 1.0, 0.2361], ["N", 0.1667, 0.1667, 0.2361], ["N", 0.3333, 0.5, 0.2361], ["N", 0.5, 0.8333, 0.2361], ["N", 0.5, 0.3333, 0.2361], ["N", 0.6667, 0.6667, 0.2361], ["N", 0.8333, 1.0, 0.2361], ["N", 0.6667, 0.1667, 0.2361], ["N", 0.8333, 0.5, 0.2361], ["N", 0.0, 0.8333, 0.2361], ["N", 1.0, 0.3333, 0.2361], ["H", 0.3333, 1.0, 0.2579], ["H", 0.1667, 0.1667, 0.2579], ["H", 0.3333, 0.5, 0.2579], ["H", 0.5, 0.8333, 0.2579], ["H", 0.6667, 0.6667, 0.2579], ["H", 0.6667, 0.1667, 0.2579], ["H", 0.8333, 0.5, 0.2579], ["H", 0.0, 0.8333, 0.2579], ["H", 1.0, 0.3333, 0.2579], ["O", 0.6733, 0.3798, 0.6366], ["B", 0.6228, 0.1371, 0.7227], ["B", 0.4835, 0.9953, 0.833], ["O", 0.9264, 0.346, 0.6819], ["B", 0.644, 0.3902, 0.6959], ["O", 0.6541, 0.6858, 0.747], ["N", 0.6126, 0.8239, 0.9573], ["O", 0.194, 0.5828, 0.7397], ["O", 0.389, 0.307, 0.916], ["O", 0.373, 0.2646, 0.7935], ["O", 0.8282, 0.3682, 0.7665], ["N", 0.8134, 0.4836, 0.8102], ["N", 0.6234, 0.3279, 0.8451], ["B", 0.7972, 0.2714, 0.6994], ["B", 0.3077, 0.2034, 0.9379], ["N", 0.855, 0.1658, 0.6396], ["B", 0.2466, 0.5127, 0.8129], ["O", 0.7074, 0.7198, 0.6774], ["B", 0.7932, 0.6663, 0.6816], ["B", 0.1692, 0.3813, 0.9355], ["B", 0.5206, 0.5912, 0.7556], ["O", 0.216, 0.809, 0.962], ["B", 0.0263, 0.4838, 0.6665], ["O", 0.0199, 0.1407, 0.8263], ["O", 0.5404, 0.5976, 0.6395], ["O", 0.687, 0.8436, 0.637], ["O", 0.8354, 0.2917, 0.9378], ["N", 0.4496, 0.9055, 0.807], ["B", 0.0533, 0.4216, 0.8533], ["O", 0.81, 0.6493, 0.9638], ["B", 0.1173, 0.2457, 0.7551], ["N", 0.9576, 0.9047, 0.9567], ["N", 0.6024, 0.5241, 0.8765], ["N", 0.6842, 0.295, 0.7052], ["N", 0.3657, 0.4707, 0.6753], ["O", 0.3024, 0.6421, 0.801], ["O", 0.4606, 0.0118, 0.6404], ["B", 0.8702, 0.4858, 0.7823], ["B", 0.8465, 0.9079, 0.8701], ["B", 0.1532, 0.8827, 0.8153], ["Y", 0.2304, 0.1587, 0.8294], ["B", 0.3933, 0.3961, 0.792], ["O", 0.8224, 0.7075, 0.8058], ["B", 0.9031, 0.2983, 0.6502], ["N", 0.9808, 0.0187, 0.6403], ["B", 0.5659, 0.3967, 0.8638], ["B", 0.2902, 0.7668, 0.7984], ["N", 0.753, 0.1358, 0.7104], ["O", 0.5013, 0.4953, 0.7759], ["N", 0.1549, 0.3478, 0.9614], ["O", 0.5051, 0.3631, 0.699], ["N", 0.0801, 0.9169, 0.8367], ["B", 0.3345, 0.8019, 0.9589], ["B", 0.9768, 0.674, 0.7452], ["B", 0.3959, 0.3679, 0.6882], ["Y", 0.9525, 0.6144, 0.8925], ["N", 0.3463, 0.6496, 0.6453], ["O", 0.2574, 0.2494, 0.6832], ["O", 0.9395, 0.7593, 0.6772], ["O", 0.7716, 0.4385, 0.9144], ["O", 0.9741, 0.9397, 0.8789], ["B", 0.2712, 0.5188, 0.7445], ["B", 0.2441, 0.3452, 0.6641], ["O", 0.6634, 0.234, 0.8025], ["O", 0.1241, 0.4515, 0.8275], ["Y", 0.6248, 0.5167, 0.9301], ["B", 0.9749, 0.7362, 0.6502], ["B", 0.7922, 0.1554, 0.9449], ["O", 0.6831, 0.9052, 0.7985], ["O", 0.3115, 0.065, 0.7276], ["O", 0.1021, 0.8139, 0.6395], ["N", 0.3476, 0.6801, 0.9599], ["B", 0.3709, 0.0318, 0.7066], ["Y", 0.8979, 0.9231, 0.8062], ["O", 0.3585, 0.7813, 0.6891], ["O", 0.0309, 0.1147, 0.7626], ["O", 0.6115, 0.898, 0.6914], ["N", 0.7465, 0.5185, 0.6801], ["Y", 0.1069, 0.0133, 0.6763], ["O", 0.3183, 0.1247, 0.6378], ["B", 0.1299, 0.3081, 0.8856], ["B", 0.7052, 0.3491, 0.8198], ["B", 0.7013, 0.0154, 0.8572], ["O", 0.0204, 0.5059, 0.8663], ["B", 0.8259, 0.6115, 0.8221], ["O", 0.6715, 0.05, 0.9326], ["O", 0.6702, 0.3517, 0.9586], ["B", 0.059, 0.8866, 0.8669], ["O", 0.3773, 0.2187, 0.9621], ["B", 0.5897, 0.9345, 0.9493], ["O", 0.8612, 0.6802, 0.7352], ["B", 0.7929, 0.7409, 0.7476], ["N", 0.5866, 0.0122, 0.8524], ["O", 0.1407, 0.5904, 0.6776], ["O", 0.2113, 0.2486, 0.8782], ["N", 0.2012, 0.3721, 0.749], ["N", 0.4987, 0.562, 0.96], ["B", 0.8917, 0.0628, 0.6523], ["O", 0.0255, 0.9993, 0.7183], ["O", 0.4188, 0.0762, 0.8369], ["O", 0.3092, 0.4274, 0.8098], ["N", 0.4904, 0.0143, 0.7095], ["O", 0.1878, 0.9797, 0.7932], ["B", 0.0659, 0.0014, 0.9412], ["O", 0.7347, 0.7768, 0.8651], ["B", 0.74, 0.0203, 0.6944], ["O", 0.8597, 0.125, 0.9647], ["O", 0.8743, 0.8796, 0.7581], ["O", 0.9683, 0.6106, 0.7707], ["B", 0.8714, 0.7618, 0.9454], ["O", 0.4661, 0.9382, 0.959], ["B", 0.7562, 0.4966, 0.6503], ["O", 0.1074, 0.8228, 0.8832], ["B", 0.4162, 0.5778, 0.654], ["O", 0.1688, 0.3244, 0.6411], ["B", 0.1954, 0.7024, 0.7465], ["O", 0.1911, 0.7813, 0.8157], ["O", 0.2793, 0.7966, 0.7672], ["B", 0.2827, 0.6775, 0.6703], ["N", 0.6099, 0.1485, 0.7542], ["O", 0.8277, 0.6272, 0.8526], ["B", 0.4886, 0.8985, 0.6959], ["B", 0.3376, 0.2691, 0.889], ["O", 0.8574, 0.6276, 0.6352], ["O", 0.1011, 0.7304, 0.7314], ["B", 0.7024, 0.2468, 0.773], ["O", 0.1723, 0.4028, 0.9076], ["N", 0.9681, 0.44, 0.639], ["B", 0.9615, 0.1562, 0.8504], ["N", 0.0181, 0.283, 0.8668], ["N", 0.8293, 0.0255, 0.8599], ["B", 0.374, 0.053, 0.6511], ["B", 0.7184, 0.6437, 0.8656], ["B", 0.7578, 0.3566, 0.937], ["O", 0.8534, 0.0274, 0.6807], ["B", 0.4837, 0.6831, 0.958], ["B", 0.5704, 0.9033, 0.8015], ["N", 0.4228, 0.2645, 0.8664], ["O", 0.8406, 0.7194, 0.9176], ["Y", 0.3868, 0.0516, 0.7685], ["N", 0.1756, 0.0995, 0.9291], ["B", 0.6514, 0.7298, 0.6517], ["B", 0.4913, 0.205, 0.8502], ["O", 0.314, 0.0149, 0.6789], ["O", 0.4149, 0.6012, 0.743], ["B", 0.9806, 0.9962, 0.7435]]}, "structure_after_r2scan": {"lattice_angstrom": [[9.567, 5.524, 0.0], [-9.567, 5.524, 0.0], [0.0, 0.0, 46.719]], "sites_fractional": [["Ga", 0.004, 0.4978, 0.6005], ["Ga", 0.1631, 0.8357, 0.6], ["Ga", 0.0002, 0.0089, 0.6025], ["Ga", 0.17, 0.3342, 0.6016], ["Ga", 0.3388, 0.6725, 0.605], ["Ga", 0.3327, 0.1653, 0.5994], ["Ga", 0.508, 0.5106, 0.5987], ["Ga", 0.6719, 0.8412, 0.5985], ["Ga", 0.4978, 0.0048, 0.6017], ["Ga", 0.6718, 0.3406, 0.5994], ["Ga", 0.8406, 0.6677, 0.595], ["Ga", 0.8381, 0.1687, 0.6004], ["N", 0.1711, 0.6696, 0.589], ["N", 0.3308, 0.9979, 0.5858], ["N", 0.1704, 0.1711, 0.5866], ["N", 0.3378, 0.506, 0.5884], ["N", 0.5006, 0.8377, 0.5882], ["N", 0.5013, 0.3382, 0.5875], ["N", 0.6735, 0.6716, 0.5857], ["N", 0.8351, 0.0047, 0.5852], ["N", 0.668, 0.1705, 0.588], ["N", 0.8404, 0.5006, 0.5846], ["N", 0.0012, 0.8412, 0.586], ["N", 0.0067, 0.3349, 0.5861], ["Ga", 0.1678, 0.6669, 0.5461], ["Ga", 0.3331, 0.9993, 0.5447], ["Ga", 0.1665, 0.1672, 0.5453], ["Ga", 0.3328, 0.5007, 0.5458], ["Ga", 0.499, 0.8338, 0.5458], ["Ga", 0.4997, 0.3336, 0.545], ["Ga", 0.6673, 0.6676, 0.5439], ["Ga", 0.8345, 0.0012, 0.5446], ["Ga", 0.667, 0.1665, 0.5456], ["Ga", 0.8346, 0.499, 0.5437], ["Ga", 0.0014, 0.8364, 0.5445], ["Ga", 0.0011, 0.3332, 0.545], ["N", 0.0, 0.5, 0.5313], ["N", 0.1667, 0.8333, 0.5313], ["N", 0.0, 0.0, 0.5313], ["N", 0.1667, 0.3333, 0.5313], ["N", 0.3333, 0.6667, 0.5313], ["N", 0.3333, 0.1667, 0.5313], ["N", 0.5, 0.5, 0.5313], ["N", 0.6667, 0.8333, 0.5313], ["N", 0.5, 0.0, 0.5313], ["N", 0.6667, 0.3333, 0.5313], ["N", 0.8333, 0.6667, 0.5313], ["N", 0.8333, 0.1667, 0.5313], ["Ga", 0.0, 0.5, 0.4894], ["Ga", 0.1667, 0.8333, 0.4894], ["Ga", 0.0, 0.0, 0.4894], ["Ga", 0.1667, 0.3333, 0.4894], ["Ga", 0.3333, 0.6667, 0.4894], ["Ga", 0.3333, 0.1667, 0.4894], ["Ga", 0.5, 0.5, 0.4894], ["Ga", 0.6667, 0.8333, 0.4894], ["Ga", 0.5, 0.0, 0.4894], ["Ga", 0.6667, 0.3333, 0.4894], ["Ga", 0.8333, 0.6667, 0.4894], ["Ga", 0.8333, 0.1667, 0.4894], ["N", 0.1667, 0.6667, 0.4757], ["N", 0.3333, 1.0, 0.4757], ["N", 0.1667, 0.1667, 0.4757], ["N", 0.3333, 0.5, 0.4757], ["N", 0.5, 0.8333, 0.4757], ["N", 0.5, 0.3333, 0.4757], ["N", 0.6667, 0.6667, 0.4757], ["N", 0.8333, 1.0, 0.4757], ["N", 0.6667, 0.1667, 0.4757], ["N", 0.8333, 0.5, 0.4757], ["N", 0.0, 0.8333, 0.4757], ["N", 1.0, 0.3333, 0.4757], ["Ga", 0.1667, 0.6667, 0.4338], ["Ga", 0.3333, 1.0, 0.4338], ["Ga", 0.1667, 0.1667, 0.4338], ["Ga", 0.3333, 0.5, 0.4338], ["Ga", 0.5, 0.8333, 0.4338], ["Ga", 0.5, 0.3333, 0.4338], ["Ga", 0.6667, 0.6667, 0.4338], ["Ga", 0.8333, 1.0, 0.4338], ["Ga", 0.6667, 0.1667, 0.4338], ["Ga", 0.8333, 0.5, 0.4338], ["Ga", 0.0, 0.8333, 0.4338], ["Ga", 1.0, 0.3333, 0.4338], ["N", 0.0, 0.5, 0.4201], ["N", 0.1667, 0.8333, 0.4201], ["N", 0.0, 0.0, 0.4201], ["N", 0.1667, 0.3333, 0.4201], ["N", 0.3333, 0.6667, 0.4201], ["N", 0.3333, 0.1667, 0.4201], ["N", 0.5, 0.5, 0.4201], ["N", 0.6667, 0.8333, 0.4201], ["N", 0.5, 0.0, 0.4201], ["N", 0.6667, 0.3333, 0.4201], ["N", 0.8333, 0.6667, 0.4201], ["N", 0.8333, 0.1667, 0.4201], ["Ga", 0.0, 0.5, 0.3782], ["Ga", 0.1667, 0.8333, 0.3782], ["Ga", 0.0, 0.0, 0.3782], ["Ga", 0.1667, 0.3333, 0.3782], ["Ga", 0.3333, 0.6667, 0.3782], ["Ga", 0.3333, 0.1667, 0.3782], ["Ga", 0.5, 0.5, 0.3782], ["Ga", 0.6667, 0.8333, 0.3782], ["Ga", 0.5, 0.0, 0.3782], ["Ga", 0.6667, 0.3333, 0.3782], ["Ga", 0.8333, 0.6667, 0.3782], ["Ga", 0.8333, 0.1667, 0.3782], ["N", 0.1667, 0.6667, 0.3645], ["N", 0.3333, 1.0, 0.3645], ["N", 0.1667, 0.1667, 0.3645], ["N", 0.3333, 0.5, 0.3645], ["N", 0.5, 0.8333, 0.3645], ["N", 0.5, 0.3333, 0.3645], ["N", 0.6667, 0.6667, 0.3645], ["N", 0.8333, 1.0, 0.3645], ["N", 0.6667, 0.1667, 0.3645], ["N", 0.8333, 0.5, 0.3645], ["N", 0.0, 0.8333, 0.3645], ["N", 1.0, 0.3333, 0.3645], ["H", 0.3333, 1.0, 0.3427], ["H", 0.1667, 0.1667, 0.3427], ["H", 0.3333, 0.5, 0.3427], ["H", 0.5, 0.8333, 0.3427], ["H", 0.6667, 0.6667, 0.3427], ["H", 0.6667, 0.1667, 0.3427], ["H", 0.8333, 0.5, 0.3427], ["H", 0.0, 0.8333, 0.3427], ["H", 1.0, 0.3333, 0.3427], ["Ga", 0.0018, 0.4902, 0.004], ["Ga", 0.1692, 0.8299, 0.9994], ["Ga", 0.9899, 0.986, 0.998], ["Ga", 0.158, 0.3338, 0.9992], ["Ga", 0.3248, 0.6532, 0.9998], ["Ga", 0.3327, 0.1716, 0.9989], ["Ga", 0.4945, 0.5031, 0.9981], ["Ga", 0.6611, 0.8296, 0.9983], ["Ga", 0.4949, 0.9932, 0.0016], ["Ga", 0.6639, 0.3326, 0.9977], ["Ga", 0.8303, 0.6642, 0.0022], ["Ga", 0.8309, 0.1602, 0.0019], ["N", 0.1631, 0.6608, 0.0142], ["N", 0.3321, 0.0028, 0.013], ["N", 0.158, 0.1615, 0.0111], ["N", 0.3267, 0.4927, 0.0151], ["N", 0.4941, 0.8282, 0.0148], ["N", 0.5021, 0.3377, 0.0128], ["N", 0.6653, 0.6674, 0.0144], ["N", 0.8294, 0.9916, 0.0138], ["N", 0.6615, 0.1642, 0.0122], ["N", 0.8342, 0.4953, 0.0127], ["N", 0.0034, 0.8288, 0.0137], ["N", 0.9906, 0.3237, 0.0167], ["Ga", 0.1676, 0.6669, 0.056], ["Ga", 0.3335, 0.0011, 0.0552], ["Ga", 0.1651, 0.1659, 0.0541], ["Ga", 0.3331, 0.4994, 0.0557], ["Ga", 0.5, 0.8324, 0.0556], ["Ga", 0.5005, 0.3351, 0.0546], ["Ga", 0.6652, 0.6671, 0.0554], ["Ga", 0.8325, 0.9974, 0.0553], ["Ga", 0.6659, 0.1669, 0.055], ["Ga", 0.8325, 0.4991, 0.0555], ["Ga", 0.001, 0.8334, 0.0554], ["Ga", 0.9996, 0.3317, 0.0572], ["N", 0.0, 0.5, 0.0693], ["N", 0.1667, 0.8333, 0.0693], ["N", 0.0, 0.0, 0.0693], ["N", 0.1667, 0.3333, 0.0693], ["N", 0.3333, 0.6667, 0.0693], ["N", 0.3333, 0.1667, 0.0693], ["N", 0.5, 0.5, 0.0693], ["N", 0.6667, 0.8333, 0.0693], ["N", 0.5, 0.0, 0.0693], ["N", 0.6667, 0.3333, 0.0693], ["N", 0.8333, 0.6667, 0.0693], ["N", 0.8333, 0.1667, 0.0693], ["Ga", 0.0, 0.5, 0.1112], ["Ga", 0.1667, 0.8333, 0.1112], ["Ga", 0.0, 0.0, 0.1112], ["Ga", 0.1667, 0.3333, 0.1112], ["Ga", 0.3333, 0.6667, 0.1112], ["Ga", 0.3333, 0.1667, 0.1112], ["Ga", 0.5, 0.5, 0.1112], ["Ga", 0.6667, 0.8333, 0.1112], ["Ga", 0.5, 0.0, 0.1112], ["Ga", 0.6667, 0.3333, 0.1112], ["Ga", 0.8333, 0.6667, 0.1112], ["Ga", 0.8333, 0.1667, 0.1112], ["N", 0.1667, 0.6667, 0.1249], ["N", 0.3333, 1.0, 0.1249], ["N", 0.1667, 0.1667, 0.1249], ["N", 0.3333, 0.5, 0.1249], ["N", 0.5, 0.8333, 0.1249], ["N", 0.5, 0.3333, 0.1249], ["N", 0.6667, 0.6667, 0.1249], ["N", 0.8333, 1.0, 0.1249], ["N", 0.6667, 0.1667, 0.1249], ["N", 0.8333, 0.5, 0.1249], ["N", 0.0, 0.8333, 0.1249], ["N", 1.0, 0.3333, 0.1249], ["Ga", 0.1667, 0.6667, 0.1668], ["Ga", 0.3333, 1.0, 0.1668], ["Ga", 0.1667, 0.1667, 0.1668], ["Ga", 0.3333, 0.5, 0.1668], ["Ga", 0.5, 0.8333, 0.1668], ["Ga", 0.5, 0.3333, 0.1668], ["Ga", 0.6667, 0.6667, 0.1668], ["Ga", 0.8333, 1.0, 0.1668], ["Ga", 0.6667, 0.1667, 0.1668], ["Ga", 0.8333, 0.5, 0.1668], ["Ga", 0.0, 0.8333, 0.1668], ["Ga", 1.0, 0.3333, 0.1668], ["N", 0.0, 0.5, 0.1805], ["N", 0.1667, 0.8333, 0.1805], ["N", 0.0, 0.0, 0.1805], ["N", 0.1667, 0.3333, 0.1805], ["N", 0.3333, 0.6667, 0.1805], ["N", 0.3333, 0.1667, 0.1805], ["N", 0.5, 0.5, 0.1805], ["N", 0.6667, 0.8333, 0.1805], ["N", 0.5, 0.0, 0.1805], ["N", 0.6667, 0.3333, 0.1805], ["N", 0.8333, 0.6667, 0.1805], ["N", 0.8333, 0.1667, 0.1805], ["Ga", 0.0, 0.5, 0.2224], ["Ga", 0.1667, 0.8333, 0.2224], ["Ga", 0.0, 0.0, 0.2224], ["Ga", 0.1667, 0.3333, 0.2224], ["Ga", 0.3333, 0.6667, 0.2224], ["Ga", 0.3333, 0.1667, 0.2224], ["Ga", 0.5, 0.5, 0.2224], ["Ga", 0.6667, 0.8333, 0.2224], ["Ga", 0.5, 0.0, 0.2224], ["Ga", 0.6667, 0.3333, 0.2224], ["Ga", 0.8333, 0.6667, 0.2224], ["Ga", 0.8333, 0.1667, 0.2224], ["N", 0.1667, 0.6667, 0.2361], ["N", 0.3333, 1.0, 0.2361], ["N", 0.1667, 0.1667, 0.2361], ["N", 0.3333, 0.5, 0.2361], ["N", 0.5, 0.8333, 0.2361], ["N", 0.5, 0.3333, 0.2361], ["N", 0.6667, 0.6667, 0.2361], ["N", 0.8333, 1.0, 0.2361], ["N", 0.6667, 0.1667, 0.2361], ["N", 0.8333, 0.5, 0.2361], ["N", 0.0, 0.8333, 0.2361], ["N", 1.0, 0.3333, 0.2361], ["H", 0.3333, 1.0, 0.2579], ["H", 0.1667, 0.1667, 0.2579], ["H", 0.3333, 0.5, 0.2579], ["H", 0.5, 0.8333, 0.2579], ["H", 0.6667, 0.6667, 0.2579], ["H", 0.6667, 0.1667, 0.2579], ["H", 0.8333, 0.5, 0.2579], ["H", 0.0, 0.8333, 0.2579], ["H", 1.0, 0.3333, 0.2579], ["O", 0.6824, 0.3916, 0.6371], ["B", 0.6334, 0.1591, 0.7224], ["B", 0.4833, 0.0398, 0.8316], ["O", 0.9435, 0.3564, 0.6827], ["B", 0.6577, 0.403, 0.6956], ["O", 0.6485, 0.7286, 0.7441], ["N", 0.6169, 0.8236, 0.9576], ["O", 0.1837, 0.627, 0.7416], ["O", 0.3874, 0.3187, 0.916], ["O", 0.3731, 0.3164, 0.7918], ["O", 0.81, 0.4278, 0.7632], ["N", 0.8049, 0.5355, 0.8091], ["N", 0.6225, 0.3722, 0.8442], ["B", 0.8127, 0.2838, 0.7001], ["B", 0.3006, 0.2244, 0.9385], ["N", 0.8638, 0.1758, 0.6405], ["B", 0.2407, 0.5585, 0.8125], ["O", 0.7177, 0.7302, 0.6781], ["B", 0.8066, 0.6801, 0.6838], ["B", 0.1448, 0.4059, 0.9388], ["B", 0.5147, 0.6402, 0.754], ["O", 0.2259, 0.8226, 0.9623], ["B", 0.0394, 0.495, 0.6673], ["O", 0.0179, 0.1895, 0.8238], ["O", 0.5483, 0.6034, 0.6401], ["O", 0.6968, 0.8494, 0.6374], ["O", 0.8108, 0.2812, 0.9296], ["N", 0.4456, 0.9477, 0.8062], ["B", 0.0639, 0.4648, 0.8551], ["O", 0.8171, 0.6673, 0.9633], ["B", 0.1094, 0.2907, 0.7535], ["N", 0.9599, 0.9237, 0.9575], ["N", 0.6013, 0.5606, 0.8785], ["N", 0.6993, 0.3083, 0.7041], ["N", 0.3764, 0.4833, 0.6767], ["O", 0.2971, 0.688, 0.8005], ["O", 0.4611, 0.0125, 0.6401], ["B", 0.8524, 0.5426, 0.7802], ["B", 0.8417, 0.9467, 0.8697], ["B", 0.1536, 0.9347, 0.8147], ["Y", 0.2286, 0.2097, 0.8277], ["B", 0.3897, 0.4472, 0.7908], ["O", 0.8086, 0.7579, 0.8086], ["B", 0.9156, 0.3092, 0.6512], ["N", 0.9891, 0.0278, 0.6413], ["B", 0.5655, 0.4371, 0.864], ["B", 0.2889, 0.8163, 0.798], ["N", 0.7666, 0.1507, 0.7126], ["O", 0.4977, 0.5512, 0.7755], ["N", 0.1175, 0.3923, 0.9656], ["O", 0.519, 0.3752, 0.699], ["N", 0.0812, 0.9682, 0.8363], ["B", 0.3421, 0.8119, 0.9588], ["B", 0.9685, 0.7247, 0.7421], ["B", 0.4093, 0.3801, 0.6885], ["Y", 0.9557, 0.6548, 0.8916], ["N", 0.3568, 0.66, 0.6462], ["O", 0.2726, 0.2604, 0.683], ["O", 0.9521, 0.7717, 0.6772], ["O", 0.7859, 0.4698, 0.9149], ["O", 0.9684, 0.9771, 0.8789], ["B", 0.2643, 0.5652, 0.7443], ["B", 0.2581, 0.3574, 0.6648], ["O", 0.6559, 0.2855, 0.7999], ["O", 0.1196, 0.4986, 0.8277], ["Y", 0.6305, 0.536, 0.9302], ["B", 0.9846, 0.7476, 0.6503], ["B", 0.7741, 0.1531, 0.9408], ["O", 0.6754, 0.9411, 0.7968], ["O", 0.3266, 0.0909, 0.7262], ["O", 0.1121, 0.8215, 0.6393], ["N", 0.3514, 0.688, 0.9595], ["B", 0.3832, 0.049, 0.7061], ["Y", 0.8953, 0.9723, 0.8045], ["O", 0.3715, 0.7966, 0.6896], ["O", 0.0226, 0.1584, 0.7605], ["O", 0.6237, 0.9133, 0.6932], ["N", 0.7605, 0.5322, 0.6805], ["Y", 0.116, 0.0246, 0.678], ["O", 0.3222, 0.1287, 0.6378], ["B", 0.1237, 0.333, 0.8877], ["B", 0.6997, 0.3986, 0.8182], ["B", 0.7019, 0.0579, 0.8553], ["O", 0.0477, 0.5527, 0.8711], ["B", 0.8173, 0.6596, 0.8231], ["O", 0.668, 0.0344, 0.9278], ["O", 0.679, 0.3621, 0.958], ["B", 0.0564, 0.9305, 0.8662], ["O", 0.3721, 0.2181, 0.9611], ["B", 0.5942, 0.9326, 0.9479], ["O", 0.8554, 0.73, 0.7288], ["B", 0.7863, 0.7885, 0.7433], ["N", 0.588, 0.057, 0.8505], ["O", 0.1528, 0.603, 0.6785], ["O", 0.2052, 0.2737, 0.8796], ["N", 0.1972, 0.4181, 0.7486], ["N", 0.4935, 0.5611, 0.9608], ["B", 0.9004, 0.073, 0.6534], ["O", 0.0476, 0.0385, 0.7198], ["O", 0.419, 0.121, 0.8349], ["O", 0.3039, 0.4731, 0.8094], ["N", 0.5033, 0.0342, 0.7089], ["O", 0.1887, 0.0328, 0.7927], ["B", 0.0555, 0.0355, 0.9426], ["O", 0.7269, 0.8151, 0.8679], ["B", 0.7519, 0.0354, 0.6962], ["O", 0.8344, 0.1352, 0.9639], ["O", 0.8701, 0.9218, 0.7557], ["O", 0.9455, 0.671, 0.7689], ["B", 0.8731, 0.7836, 0.9457], ["O", 0.4765, 0.9454, 0.959], ["B", 0.7669, 0.5093, 0.6509], ["O", 0.1058, 0.8657, 0.882], ["B", 0.426, 0.5877, 0.6548], ["O", 0.1829, 0.3357, 0.6415], ["B", 0.1907, 0.7507, 0.7467], ["O", 0.1907, 0.8326, 0.8151], ["O", 0.2749, 0.8459, 0.7668], ["B", 0.2954, 0.6913, 0.6712], ["N", 0.6152, 0.1827, 0.7533], ["O", 0.8236, 0.669, 0.8536], ["B", 0.5009, 0.9153, 0.6966], ["B", 0.334, 0.2962, 0.8891], ["O", 0.8664, 0.639, 0.6354], ["O", 0.097, 0.7767, 0.7306], ["B", 0.6976, 0.2962, 0.7707], ["O", 0.1629, 0.421, 0.9109], ["N", 0.9798, 0.4504, 0.6399], ["B", 0.9632, 0.1988, 0.8489], ["N", 0.0246, 0.3216, 0.8668], ["N", 0.8295, 0.0648, 0.8576], ["B", 0.3757, 0.0548, 0.6511], ["B", 0.7146, 0.6843, 0.8677], ["B", 0.7596, 0.3687, 0.9344], ["O", 0.8644, 0.0409, 0.682], ["B", 0.4843, 0.6852, 0.958], ["B", 0.5638, 0.9413, 0.8001], ["N", 0.4214, 0.3053, 0.8655], ["O", 0.8403, 0.7468, 0.9177], ["Y", 0.3945, 0.1076, 0.7691], ["N", 0.1568, 0.152, 0.9332], ["B", 0.662, 0.7361, 0.6524], ["B", 0.4896, 0.249, 0.8485], ["O", 0.3174, 0.0171, 0.6788], ["O", 0.4076, 0.648, 0.7414], ["B", 0.9849, 0.0388, 0.7426]]}, "definitions": "The barrier for holes is the channel's valence edge less the insulator's, and that for electrons is the insulator's conduction edge less the channel's. By our own rule, the glass's valence edge passes over one filled level for every 20 anions, which in oxides usually puts it 0.2 to 0.7 eV under the highest, and with nitrogen can put it further. Its conduction edge passes over up to as many empty levels that are spread over fewer than ten atoms.", "run_times": ["r²SCAN and HSE06 on the channel's crystal (4 atoms): 11 s on 16 vCPUs (Intel Xeon).", "melt, quench and vibrations of the glass with PET-MAD, 6 runs (136 atoms): 2,813 to 3,064 s each on 4 vCPUs (AMD EPYC).", "r²SCAN relaxation of the glass in the DFT code, 6 runs (136 atoms): 104 to 662 s each on 16 vCPUs (AMD EPYC, Intel Xeon).", "levels of the glass in the DFT code, once with HSE06 and twice with dielectric-dependent PBE0, 6 runs (136 atoms): 250 to 452 s each on 16 vCPUs (AMD EPYC, Intel Xeon).", "melt and quench of the insulator on the channel with PET-MAD, 10 runs (314 atoms): 1,206 to 2,616 s each on 16 vCPUs (AMD EPYC, Intel Xeon).", "r²SCAN relaxation of the stack in the DFT code, 10 runs (404 atoms): 323 to 1,519 s each on 16 vCPUs (AMD EPYC, Intel Xeon)."]}